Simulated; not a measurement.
{"formula": "CsAgP2O6", "space_group": "P2_1/c", "property": "refractive index and optical absorption", "method": {"name": "r²SCAN by independent particles, moved to HSE06's gap, without excitons, local fields, phonons or spin–orbit coupling", "program": "dft", "known_error": "In our tests on 54 crystals with direct gaps over 1.2 eV, it missed the refractive index measured below the gap by 3% on average, while Abbe numbers were about a quarter too high, and absorption near the edge was often only half the measured."}, "notes": ["The remaining notes are on the crystal's structure and ground state.", "r²SCAN puts Cu's and Ag's filled d levels too high, so such a compound's gap is typically 0.8 to 1.5 eV too narrow, and can close."], "values": {"refractive_index_at_long_wavelengths": 1.61, "electronic_permittivity": 2.6, "refractive_index_at_589_nm": 1.63, "refractive_index_at_589_nm_by_polarisation": {"at 9° from c": 1.62, "along b": 1.62, "nearly perpendicular to the bc plane": 1.64}, "birefringence_at_long_wavelengths": 0.018, "birefringence_at_589_nm": 0.019, "abbe_number": 68, "onset_of_direct_absorption_at_1_per_μm_eV": 5.82, "onset_above_band_gap_eV": 1.05, "onset_of_direct_absorption_at_10_per_μm_eV": 7.94, "direct_absorption_at_589_nm_per_μm": 0, "efficiency_of_an_ideal_solar_cell_0.5_μm_thick_by_direct_absorption_percent": 0.0}, "structure": {"cell": {"a": 6.475, "b": 13.712, "c": 7.501, "beta": 98.35}, "sites": [["Cs", "4e", 0.2377, 0.1591, 0.2446], ["Ag", "4e", 0.3122, 0.0277, 0.6864], ["P", "4e", 0.1823, 0.6385, 0.8682], ["P", "4e", 0.3268, 0.6668, 0.5163], ["O", "4e", 0.0305, 0.1504, 0.5828], ["O", "4e", 0.1625, 0.6684, 0.6581], ["O", "4e", 0.23, 0.6124, 0.3539], ["O", "4e", 0.2952, 0.5436, 0.8977], ["O", "4e", 0.3409, 0.7188, 0.9677], ["O", "4e", 0.459, 0.1423, 0.894]], "relaxed_in": "r²SCAN", "starting_structure": "a calculated one from the Materials Cloud three-dimensional crystals database, as copied in the data set Massive Atomic Diversity"}, "ground_state": {"method": "r²SCAN", "program": "dft", "energy_above_hull_meV_per_atom": 0, "magnetic_order": "none"}, "notes_on_the_results": {"notes": ["Every transition is moved up by 1.34 eV, which makes the least direct gap 4.78 eV, as in HSE06. That is also its band gap, to within 0.02 eV.", "The transition across r²SCAN's least direct gap, at Γ, is forbidden or nearly so: its Kane energy 2|p|²/m is under 0.01 eV. No transition at that point up to 3.0 eV higher has a mean Kane energy of 1 eV.", "Direct absorption that is under 1 per μm, but can still matter in a thick piece, begins at the least direct gap of 4.78 eV.", "Some polarisation reaches 1 per μm at 5.76 eV, and at 6.05 eV all of them do, a spread of 0.29 eV. The first polarisation lies at 40° from c and the last at 25° from c, 65° apart.", "Up to 12 eV, the mean ε₂, smoothed by 0.1 eV, has a peak of 2.8 at 11.4 eV.", "The onsets share the error of HSE06's gap. In our tests on crystals other than halides to which it gave 4 to 6 eV, HSE06 missed 14 measured band gaps by 0.4 eV on average, nearly always too narrow, and 28 edges of absorption by as much, either way."]}, "run_times": {"this_property": ["HSE06 single point with band energies (40 atoms, 8 k-points, bands at 4 k-points): 23 s on 32 vCPUs (AMD EPYC).", "r²SCAN single point with independent-particle optics (40 atoms, 24 k-points, 12-point k-mesh for the optics, 282 bands, k·p interpolation between the k-points): 51 s on 16 vCPUs (AMD EPYC).", "r²SCAN single point with independent-particle optics (40 atoms, 24 k-points, 1 k-point for the optics, 67 empty bands): 31 s on 16 vCPUs (AMD EPYC).", "Together these used 34 vCPU-minutes."]}}